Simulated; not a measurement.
{"fragment": "Ni(CO)4", "formula": "NiC4O4", "covered_by": "Cl*, 6 in the cell, or 5.2 a nm²", "face": "NiSi(111)", "about": "Part of a network of reactions for the thermal atomic layer deposition of NiSi on itself. The slab was cut from the crystal at rev-vdW-DF2's lattice (a = 5.156, b = 3.364, c = 5.600 Å), and is 8.2 Å thick, with its lowest 57% of atoms held and Ni and Si outermost. In rev-vdW-DF2 it had the lowest surface energy, by only 1 to 3%, of 39 endings of 9 low-index faces that aren't polar, each in its smallest cell, at chemical potentials midway between those of the film's equilibria with its two neighbouring solids. In rev-vdW-DF2's tests of this slab with Cl, CO and an adatom, a finer k-mesh than the energies' moved an energy of adsorption by up to 0.01 eV (0.8%), a wider cell (where the site was the same) by 0.009 eV (0.7%), and more held layers by 0.03 eV (2.3%), where the percentages are of those energies' mean size.", "method": "Plane-wave PAW DFT in our DFT code. rev-vdW-DF2 made the structures and vibrations, from starts that learned potentials proposed, and r²SCAN+rVV10, optB88-vdW and RPBE are single points on those structures. optB88-vdW is close kin to rev-vdW-DF2, so their agreement shows little. RPBE has no dispersion, so it binds large fragments too weakly, to the slab and to each other. A star marks what is adsorbed. Energies are electronic, with no zero-point energy unless they say so. PET-MAD ran with D3 dispersion. The slab is Ni42Si48, with its lowest 51 atoms held, in a cell of 1.16 nm² by 30 Å, with a dipole correction. Its k-mesh is 2×2 shifted for structures and 3×3 shifted for energies, which are extrapolated from a Gaussian smearing of 0.2 eV. Each energy had a search for lower electronic states. rev-vdW-DF2's also tested for a magnet, and the other methods have spin only where it found one. In a bond or a structure the slab's atoms are marked (s) and the layer's (l), and z is from the slab's highest atom under the layer alone. Atoms count as bonded within 1.22 times the sum of their covalent radii plus 0.1 Å, and hollows of different stacking aren't told apart. Wavenumbers are with the slab held still, so by the reduced mass the stretch of a bond to one of its atoms is too low, by up to about half where that atom is much the lighter. The layer is held still too, so the stretch of a heavy atom's bond to one of its light atoms can be several times too low. The layer's copies are spectators, and whatever the equation names is added to them. Every structure has that same count, which stay whole on the slab but are arranged anew, and its energy is taken against the layer alone, as its own search arranged it, which needn't be the lowest way. What is added can squeeze the spectators into the rest of a small cell, which can cost more than on a wide face at this coverage. Only a metal atom that is added, bare or in a complex, may bond to spectators, and not if one of its ligands is their like. Any other bond to one counts as another species, and so as another step. Whether such a layer would form, or last at a process's temperature, isn't tested here.", "the_layer_alone_in_rev-vdW-DF2": {"copies_by_their_bonds": {"Cl to 1 Si": 6}}, "known_errors": ["Against 9 binding energies of H, O and small molecules on Ru, Rh and Ir, derived from measurements, the mean absolute error was 0.33 eV (29% of the mean size) in rev-vdW-DF2, 0.49 (43%) in r²SCAN+rVV10, 0.33 (29%) in optB88-vdW and 0.29 (25%) in RPBE. In rev-vdW-DF2, all of them were too strong. RPBE's error is mostly that of NH₃ and two alkanes, which it binds too weakly or not at all. In rev-vdW-DF2, 7 differences between them of over 0.2 eV (0.61 on average) were 25% off, and 100% had the right sign. So rev-vdW-DF2 missed our pass mark (0.2 eV and 25%, with differences under 50% off and 85% right in sign). Trends between faces are barely tested. No measured case had a halogen, a precursor or a large ligand, or was on Mo or a compound.", "In all 26 whole reactions that were checked against tabulated enthalpies (of metal halides, carbonyls and RuO₄), all four methods put the way from the gaseous precursor to the film too far uphill, by a mean 1.6 to 1.9 eV a molecule (47% to 57% of the mean size). Their spread doesn't show this error, and how it's shared among the steps is unknown.", "That check is of clean faces. Among spectators only two values were checked, water's binding among O on Ru and CO's barrier to burning among O on Rh (with 0.44 of a layer, against the measured 0.5), and the mean absolute error was 0.18 eV (20% of the mean size) in rev-vdW-DF2, 0.33 (37%) in r²SCAN+rVV10, 0.18 (21%) in optB88-vdW and 0.27 (30%) in RPBE. These are too few for a pass.", "A lower arrangement may exist. A fragment that is no step's reactant has seldom had such a start.", "Of 161 random states and tops on covered faces, a search twice as long from another seed found one lower by over 0.1 eV for 29 (18%), by 1.12 eV at most, and only a higher one for 25. It found one for 1 of the 2 that had none.", "In 14 random cases with no spin in the narrower cells, VASP's r²SCAN+rVV10 gave the saddles' heights over their two ends within 0.008 eV of this program's on average (1.0% of their mean size), and 0.04 eV at worst."], "search": "The learned potential PET-MAD relaxed 56 starts, and then 32 changes to the lowest. The starts brought the free molecule down onto the layer or into a hole in it, or took its poses from the clean face, so a lower form may lie behind a barrier. Another learned potential relaxed the lowest again. DFT relaxed 7 of the proposed structures.", "reaction": "Ni(CO)4(g) → Ni(CO)4*", "its_energy_eV": {"covered": {"rev-vdW-DF2": -0.36, "r²SCAN+rVV10": -0.43, "optB88-vdW": -0.52, "RPBE": 0.23, "range": "0.75 eV, 195% of their mean size (0.16 eV without RPBE)", "signs": "differ, but only by RPBE's"}, "clean": {"rev-vdW-DF2": -1.15, "r²SCAN+rVV10": -1.47, "optB88-vdW": -1.08, "RPBE": 0.5}}, "rise_from_the_clean_face_eV": {"rev-vdW-DF2": 0.79, "r²SCAN+rVV10": 1.04, "optB88-vdW": 0.56, "RPBE": -0.27, "range": "1.31 eV, 197% of their mean size (0.48 eV without RPBE)", "signs": "differ, but only by RPBE's"}, "in_rev-vdW-DF2": {"bonded": "it lies clear of the slab", "bonded_on_the_clean_face": "Ni to 1 Ni and 2 Si; C to 1 Ni; C to 1 Ni and 2 Si; O to 1 Si", "bonds_to_the_slab_Å": "none, and the nearest contact is 3.50 Å", "own_bonds_Å": {"Ni1–C2": 1.81, "C2–O3": 1.15, "Ni1–C4": 1.81, "C4–O5": 1.15, "Ni1–C6": 1.81, "C6–O7": 1.15, "Ni1–C8": 1.81, "C8–O9": 1.15}, "bader_charge_e": -0.02, "bader_charges_e": {"Ni1": 0.59, "C2": 0.97, "O3": -1.12, "C4": 0.97, "O5": -1.11, "C6": 0.96, "O7": -1.13, "C8": 0.96, "O9": -1.11}, "work_function_eV": {"the_layer_alone": 5.55, "with_it": 5.54}, "wavenumbers_cm-1": "13 19 30 32 39 46 67 71 80 84 87 282 283 286 400 453 455 459 470 474 475 478 481 2016 2030 2038 2099", "to_the_nearest_spectators_Å": ["C2–Cl(l) 3.47", "C2–Cl(l) 3.48", "O7–Cl(l) 3.59"], "structure_Å": "Ni1 0.00 0.00 4.85; C2 0.15 -1.69 4.20; O3 0.23 -2.76 3.81; C4 -1.75 0.35 5.14; O5 -2.87 0.57 5.30; C6 0.63 1.23 3.68; O7 1.02 2.03 2.96; C8 0.93 0.12 6.40; O9 1.53 0.19 7.37; Cl(l) -2.52 -1.32 2.03; Cl(l) 2.62 -1.07 1.83; Cl(l) -0.79 4.99 2.04"}, "notes": ["Ni(CO)4* is bound differently on the clean face (Ni to 1 Ni and 2 Si; C to 1 Ni; C to 1 Ni and 2 Si; O to 1 Si), so the two faces' values are of unlike states."], "doubts": ["Some of these results are doubtful; see the notes after them."], "notes_on_the_results": {"doubts": ["In rev-vdW-DF2 1 of 7 starts of Ni(CO)4* didn't stay as they were. The lowest of those became Ni(CO)3* + CO*, 0.23 eV above the given state, which may be short-lived.", "In rev-vdW-DF2 2 of 5 starts of Ni(CO)4* on the clean face didn't stay as they were. The lowest of those became Ni(CO)3* + CO*, 0.41 eV below the given state, which may be short-lived."]}, "run_times": ["a search for a fragment's layers with the learned potential PET-MAD (106 atoms): 2,197 s on 16 vCPUs (AMD EPYC).", "anneals by molecular dynamics, and relaxations with a learned potential, and not DFT (96 atoms): 116 s on one shared H100.", "relaxations with a learned potential, and not DFT, 2 runs (96 to 105 atoms): 2 s each on one shared H100.", "rev-vdW-DF2 relaxation of a slab in our DFT code, 11 runs (96 to 105 atoms): 45 to 1,084 s each on 16 vCPUs (AMD EPYC, Intel Xeon).", "rev-vdW-DF2 single point on a slab in our DFT code, with a search for lower electronic states, 5 runs (96 to 105 atoms): 27 to 1,118 s each on 16 vCPUs (AMD EPYC, Intel Xeon).", "a search for a fragment's poses with the learned potential PET-MAD (99 atoms): 2,211 s on 16 vCPUs (Intel Xeon).", "a search for a fragment's poses among spectators with the learned potential PET-MAD (105 atoms): 1,179 s on 16 vCPUs (Intel Xeon).", "r²SCAN+rVV10 single point on a slab in our DFT code, with a search for lower electronic states, 3 runs (96 to 105 atoms): 176 to 498 s each on 16 vCPUs (AMD EPYC, Intel Xeon).", "optB88-vdW single point on a slab in our DFT code, with a search for lower electronic states, 3 runs (96 to 105 atoms): 59 to 201 s each on 16 vCPUs (AMD EPYC, Intel Xeon).", "RPBE single point on a slab in our DFT code, with a search for lower electronic states, 3 runs (96 to 105 atoms): 50 to 75 s each on 16 vCPUs (AMD EPYC).", "rev-vdW-DF2 force constants of an adsorbate by finite differences in our DFT code, 2 runs (105 atoms): 512 to 546 s each on 16 vCPUs (AMD EPYC).", "rev-vdW-DF2 relaxation with a molecule's height held in our DFT code, with the learned potential PET-MAD choosing the steps, 2 runs (105 atoms): 194 to 292 s each on 16 vCPUs (AMD EPYC, Intel Xeon)."]}